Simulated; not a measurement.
{"formula": "Zn2SeS", "space_group": "P3m1", "property": "point defect", "of": {"defect": "N on Se's site"}, "method": {"name": "HSE06 supercell at one k-point, with the atoms held where r²SCAN left them after a search in PBEsol, and corrected for its size", "program": "VASP 6.6.1, with our DFT code for the band gap and the permittivities, and pydefect 0.10.1 for the correction", "known_error": "Only two deep acceptors' levels were checked, which were 0.06 and 0.13 eV deeper than measured."}, "notes": ["Charges from +1 to −1 were calculated, in a supercell of 48 atoms whose images lie 10.1 Å apart. There, at one mean-value k-point, away from Γ, VASP relaxed seven defect structures with PBEsol, and then, with r²SCAN, the best at each charge that the defect held. A relaxation stops, often at its first step in the second functional, once it is predicted to gain under 4 meV more in the first or 8 meV in the second, and that gain is counted. One that runs out of steps may have up to 50 meV left. The size correction (after Kumagai and Oba) uses a static permittivity of 8.7 to 9.2 by axis.", "Only the nearest neighbours are listed, so longer bonds may be left out.", "The remaining notes are on the crystal's structure and ground state.", "The gap in r²SCAN is typically 20 to 30% too narrow, by our tests."], "caution": "Some of these results are doubtful; see the notes after them.", "structure": {"cell": {"a": 3.903, "c": 6.411}, "sites": [["Zn", "1a", 0, 0, 0], ["Zn", "1b", "1/3", "2/3", 0.4775], ["Se", "1a", 0, 0, 0.6166], ["S", "1b", "1/3", "2/3", 0.1136]], "relaxed_in": "r²SCAN", "starting_structure": "a calculated one from the Open Quantum Materials Database"}, "values": {"host_band_gap_eV": 2.66, "stable_charges": [0, -1], "transition_levels": [{"charges": "0/-1", "above_valence_band_eV": 0.13, "below_conduction_band_eV": 2.53, "kind": "shallow acceptor"}]}, "ground_state": {"method": "r²SCAN", "program": "our DFT code", "energy_above_hull_meV_per_atom": 16, "magnetic_order": "none"}, "notes_on_the_results": {"notes": ["VASP then ran HSE06 on two of the defect's structures and on the perfect cell, with the atoms held. Those are the states that were stable in r²SCAN or might become so, and the hybrid hasn't tested any other charge. The valence-band top is the perfect cell's highest level, moved by r²SCAN's step from its k-point to the true top, and the gap of 2.7 eV is HSE06's by our DFT code.", "As the Fermi level rises through the gap, the defect's charge goes from 0 to −1. (0/−1) is shallow: no deeper state of its hole was found, and a hydrogen-like model with a calculated band mass of 0.75 free-electron masses binds it by roughly 0.13 eV. No positive state was found to be stable in the gap.", "Counting from the valence-band top, the study from r²SCAN's energies, in the same gap, has (0/−1) shallow, about 0.13 eV from the valence-band top by a hydrogen-like model.", "At a charge of −1, it has 4 Zn at 1.96 Å, where Se had 4 Zn at 2.42 to 2.46 Å.", "In HSE06 some of the charge is in a band at a charge of 0, so that state is left out.", "These further numbers aren't settled. A state at a charge of 0 isn't counted, since some of the charge is in a band. If it is counted, then by HSE06's own states, at 0 and −1, (0/−1) lies 0.12 eV above the valence-band top. The energy of so spread a hole depends on the cell. At its one k-point, the perfect crystal's highest filled level lies 0.23 eV below the valence-band top, and the hole gains up to 0.13 eV by exchange with itself.", "A shallow level's depth isn't the hybrid's own, since the model takes its mass and permittivity from the study in r²SCAN. HSE06 often makes so wide a gap too narrow, by a few tenths of an eV or, in the widest, by over 2 eV, so levels may lie further from one edge or both than is given, and one just inside the true gap may be missed.", "The remaining notes are on the crystal's structure and ground state.", "Another structure of this formula, one from the Materials Project in space group P-4m2, lies 6 meV per atom below the crystal."]}, "run_times": {"this_property": ["Our DFT code, r²SCAN single point (4 atoms, 144 k-points): 4 s on 4 vCPUs (AMD EPYC).", "Our DFT code, HSE06 single point (4 atoms, 144 k-points): 11 s on 16 vCPUs (AMD EPYC).", "Our DFT code, r²SCAN single point with band energies (4 atoms, 288 k-points, bands at 4 k-points): 7 s on 4 vCPUs (AMD EPYC).", "Our DFT code, r²SCAN DFPT Γ-point phonons, permittivity and Born charges with their ground state (4 atoms, 240 k-points, further k-points of its own for the field's response): 36 s on 4 vCPUs (AMD EPYC).", "pydefect, finite-size charge corrections, 7 runs: 2 to 3 s each on 4 vCPUs (AMD EPYC), summing to 19 s.", "Its runs, timed or not, include those on the perfect crystal, and the semilocal search for the defect's structures."]}}